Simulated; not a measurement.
{"reaction": "ZnMe(OiPr) → ZnHMe + Me2CO", "what": "β-Hydride elimination from OiPr in isopropoxo(methyl)zinc, in the gas", "ligands": {"Me": "methyl", "OiPr": "isopropoxo"}, "about": "Each species is calculated as one uncharged molecule in vacuum, in its lowest form found, whatever its form in a real solid, liquid or vapour. Molecules are chosen to fill series, and some have never been made.", "series": ["β-Hydride elimination from X in ZnMeX, in the gas", "β-Hydride elimination from OiPr in Zn(OiPr)Z, in the gas"], "method": {"program": "The DFT code, in Gaussian basis sets, with all electrons and scalar relativity (X2C).", "structures": "Shapes, conformers and spins were searched with the learned potential OrbMol-v2. The lowest few of each spin were then relaxed in PBE0-D3(BJ), which also gave the harmonic vibrations. That used x2c-TZVPPall on C and H, and the energies' basis on other atoms.", "energies": "Single points on those structures, each with a search for lower electronic states, in x2c-TZVPPall (quadruple zeta from K on) with added diffuse functions, and with no counterpoise correction. Open shells are unrestricted, and so is a singlet where that lowers it. Each species has the spin that is lowest in ωB97M-V, which is the main method. ωB97M(2) is a double hybrid.", "CCSD(T)": "On restricted Hartree–Fock orbitals, in x2c-TZVPPall, plus MP2's change on going to x2c-QZVPPall with added diffuse functions. Hf to Hg instead have cc-pwCVTZ-PP and cc-pwCVQZ-PP, with core potentials. The valence is correlated, with any shells just under it, and the rest is frozen. It isn't extrapolated to a complete basis.", "thermal_terms": "An ideal gas at 1 bar, of rigid rotors with PBE0-D3(BJ)'s unscaled harmonic vibrations. The entropy of modes under about 100 cm⁻¹ is damped by Grimme's formula. Only one conformer counts, so entropies and free energies of floppy molecules are rough. All the methods share these terms, and the spin–orbit shift.", "charges_and_bond_orders": "Intrinsic charges and spin populations come from the DFT code's own form of intrinsic atomic orbitals, and bond orders are Wiberg–Mayer indices in similar orbitals.", "spin_orbit_coupling": "Only degenerate radicals' first-order lowering is counted, from their PBE0 orbitals, or for a free atom from the DFT code's built-in PBE atom."}, "check_against_measurements": "This kind of step is unchecked, as the check had no such case. On 16 measured enthalpies of reductive elimination (of H2, CH4, SiH4 or a halogen, mostly from groups 13 and 14), ωB97M-V is off by a mean of 11 kJ/mol (3.7%), and passes the marks that were set beforehand.", "check_of_the_search": "Of 139 random reactions that were searched again, with 2.5 times the effort and other random starts, 0 of 263 species and 2 of 32 saddles came out over 4 kJ/mol lower. The largest fall in a barrier was 41 kJ/mol (13%). The reaction enthalpies moved by a mean of 0.1 kJ/mol (0.04%). That leaves out 1 whose repeat hadn't ended.", "products_less_reactants": {"enthalpy_at_298_K_kJ_per_mol": {"ωB97M-V": 86.7, "PBE0-D3(BJ)": 93.9, "r²SCAN-D4": 93.2, "ωB97M(2)": 94.3, "CCSD(T)": 101.9}, "agreement": "The 5 values agree on its sign. They span 15 kJ/mol, or 18% of ωB97M-V's.", "its_parts_kJ_per_mol": {"ωB97M-V electronic energy": 105.9, "spin–orbit shift": 0.0, "PBE0-D3(BJ) zero-point energy": -21.3, "heating to 298 K": 2.1}, "PBE0-D3(BJ)_entropy_at_298_K_J_per_mol_K": 152, "ωB97M-V_Gibbs_energy_at_1_bar_kJ_per_mol": {"298 K": 41, "500 K": 9, "700 K": -24}, "D3(BJ)_dispersion's_part_of_PBE0's_value_kJ_per_mol": 8.5}, "barrier": {"path": "One step, in the reactant's spin, in which a hydrogen moves from the ligand's β carbon to the centre, through a four-membered ring. No other mechanism was searched, and one may be faster.", "search": "It's the lowest found in 16 tries with the learned potential OrbMol-v2, refined in PBE0-D3(BJ). Only the potential's own saddle, which lies close by, was followed downhill to both sides.", "check_against_measurements": "This reaction counts as unchecked, as the check had too few cases like it. A check on 9 measured activation energies (of β-hydride elimination from alkyls of B, Al and Ga, and of the decay of SiH4, Si2H6 and GeH4) missed its marks, as only 5 gave a saddle in PBE0. With ωB97M-V added for such saddles, 9 of the same cases give one, and ωB97M-V is off by a mean of 10 kJ/mol (6.3%), and most on Si2H6, whose saddle lies under its products. Its changes between like molecules are 83% off, and too few are clear for a verdict.", "from_the_separate_reactants_to_the_saddle_without_tunnelling": {"enthalpy_at_298_K_kJ_per_mol": {"ωB97M-V": 133.5, "PBE0-D3(BJ)": 129.9, "r²SCAN-D4": 119.6, "ωB97M(2)": 137.3, "CCSD(T)": 134.4}, "agreement": "The 5 values agree on its sign. They span 18 kJ/mol, or 13% of ωB97M-V's.", "its_parts_kJ_per_mol": {"ωB97M-V electronic energy": 150.0, "spin–orbit shift": 0.0, "PBE0-D3(BJ) zero-point energy": -16.2, "heating to 298 K": -0.4}, "PBE0-D3(BJ)_entropy_at_298_K_J_per_mol_K": -8, "ωB97M-V_Gibbs_energy_at_1_bar_kJ_per_mol": {"298 K": 136, "500 K": 136, "700 K": 137}, "D3(BJ)_dispersion's_part_of_PBE0's_value_kJ_per_mol": -0.6}, "saddle_in_PBE0-D3(BJ)": {"imaginary_wavenumber_cm⁻¹": 552, "breaking": [{"bond": "C–H", "length_Å": 1.68, "order": 0.37}, {"bond": "Zn–O", "length_Å": 2.036, "order": 0.11}], "forming": [{"bond": "Zn–H", "length_Å": 1.645, "order": 0.23}], "moving_hydrogen's_intrinsic_charge_e": -0.39, "centre's_intrinsic_charge_e": 1.28, "atoms_Å": "Zn 0.000 0.000 0.000; C -1.169 -1.405 0.605; H -1.981 -0.998 1.208; H -0.609 -2.125 1.202; H -1.608 -1.923 -0.250; C 2.097 2.473 0.363; C 1.912 1.206 -0.431; C 2.336 1.279 -1.875; O 2.027 0.085 0.179; H 1.712 3.347 -0.159; H 3.175 2.600 0.513; H 1.631 2.386 1.343; H 0.277 1.447 -0.733; H 2.031 0.382 -2.412; H 3.430 1.322 -1.884; H 1.947 2.165 -2.375"}}, "rates": {"method": "Transition-state theory for this one path, with no tunnelling or recrossing. It's capped where the step or its reverse would outrun the collisions of hard spheres 5 Å across. It's the forward rate alone, in the high-pressure limit, so a small molecule at a reactor's pressure can be far slower, and a surface far faster. The rates aren't checked against measurements, and an error of 10 kJ/mol changes one 8-fold at 300 °C. The methods share their entropies, whose error can be tenfold too, and isn't in the spread.", "200 °C": {"log10_of_the_rate_per_s": {"ωB97M-V": -2.1, "PBE0-D3(BJ)": -1.7, "r²SCAN-D4": -0.5, "ωB97M(2)": -2.5, "CCSD(T)": -2.2}, "spread_across_methods_in_powers_of_ten": 2.0, "in_ωB97M-V": {"set_by": "the saddle", "ΔH_kJ_per_mol": 134, "log10_of_the_prefactor_of_exp(−ΔH/RT)_per_s": 12.7}}, "300 °C": {"log10_of_the_rate_per_s": {"ωB97M-V": 0.6, "PBE0-D3(BJ)": 1.0, "r²SCAN-D4": 1.9, "ωB97M(2)": 0.3, "CCSD(T)": 0.6}, "spread_across_methods_in_powers_of_ten": 1.6, "in_ωB97M-V": {"set_by": "the saddle", "ΔH_kJ_per_mol": 134, "log10_of_the_prefactor_of_exp(−ΔH/RT)_per_s": 12.8}}, "400 °C": {"log10_of_the_rate_per_s": {"ωB97M-V": 2.5, "PBE0-D3(BJ)": 2.8, "r²SCAN-D4": 3.6, "ωB97M(2)": 2.3, "CCSD(T)": 2.5}, "spread_across_methods_in_powers_of_ten": 1.4, "in_ωB97M-V": {"set_by": "the saddle", "ΔH_kJ_per_mol": 134, "log10_of_the_prefactor_of_exp(−ΔH/RT)_per_s": 12.9}}}, "species": [{"species": "ZnMe(OiPr)", "name": "isopropoxo(methyl)zinc", "formula": "C4H10OZn", "spin": "singlet", "starts_relaxed": {"by the learned potential": 32, "by DFT, until clearly higher": 2}, "in_PBE0-D3(BJ)": {"bonds_to_the_centre": [{"ligand": "Me", "count": 1, "distances_Å": {"Zn–C": 1.905}, "bond_order": 0.67, "relaxed_force_constant_N_per_m": 244, "ligand's_intrinsic_charge_e": -0.52}, {"ligand": "OiPr", "count": 1, "distances_Å": {"Zn–O": 1.77}, "bond_order": 0.41, "relaxed_force_constant_N_per_m": 332, "ligand's_intrinsic_charge_e": -0.75}], "angles_degrees": {"C–Zn–O": [175]}, "centre's_charge_e": {"intrinsic": 1.27, "Bader": 0.98}, "dipole_moment_D": 1.24, "highest_filled_level_eV": -7.17, "orbital_gap_eV": 6.71, "zero_point_energy_kJ_per_mol": 349.6, "entropy_at_298_K_J_per_mol_K": 396, "strongest_harmonic_infrared_bands_[cm⁻¹,km/mol]": [[717, 60], [1015, 70], [1198, 143], [3023, 53], [3103, 88]], "atoms_Å": "Zn 0.000 0.000 0.000; C 0.802 -1.638 0.549; H 0.047 -2.326 0.934; H 1.538 -1.463 1.336; H 1.306 -2.121 -0.290; C 0.831 3.182 -0.580; C -0.372 2.518 -1.226; C -0.053 2.041 -2.633; O -0.873 1.478 -0.432; H 1.165 4.052 -1.150; H 1.669 2.477 -0.525; H 0.588 3.504 0.434; H -1.175 3.267 -1.297; H -0.923 1.554 -3.075; H 0.772 1.319 -2.609; H 0.249 2.869 -3.280"}}, {"species": "ZnHMe", "name": "hydrido(methyl)zinc", "formula": "CH4Zn", "spin": "singlet", "starts_relaxed": {"by the learned potential": 24, "by DFT, until clearly higher": 3}, "in_PBE0-D3(BJ)": {"bonds_to_the_centre": [{"ligand": "H", "count": 1, "distances_Å": {"Zn–H": 1.526}, "bond_order": 0.55, "relaxed_force_constant_N_per_m": 220, "ligand's_intrinsic_charge_e": -0.51}, {"ligand": "Me", "count": 1, "distances_Å": {"Zn–C": 1.926}, "bond_order": 0.51, "relaxed_force_constant_N_per_m": 231, "ligand's_intrinsic_charge_e": -0.58}], "angles_degrees": {"C–Zn–H": [180]}, "centre's_charge_e": {"intrinsic": 1.1, "Bader": 0.77}, "dipole_moment_D": 0.49, "highest_filled_level_eV": -7.56, "orbital_gap_eV": 7.21, "zero_point_energy_kJ_per_mol": 108.8, "entropy_at_298_K_J_per_mol_K": 253, "strongest_harmonic_infrared_bands_[cm⁻¹,km/mol]": [[438, 75], [574, 15], [706, 131], [1940, 223], [3123, 22]], "atoms_Å": "Zn 0.000 0.000 0.000; H -0.489 -0.570 1.329; C 0.618 0.719 -1.676; H -0.087 0.501 -2.482; H 1.585 0.294 -1.955; H 0.734 1.804 -1.620"}}, {"species": "Me2CO", "name": "acetone", "formula": "C3H6O", "smiles": "CC(C)=O", "spin": "singlet"}], "run_times": ["search over shapes, conformers and spins, with the learned potential OrbMol-v2, 3 runs (6 to 16 atoms): 17 to 84 s each on 4 vCPUs (AMD EPYC, Intel Xeon).", "PBE0-D3(BJ) relaxations and vibrations, in the DFT code (16 atoms): 144 s on 8 vCPUs (AMD EPYC).", "single points in four functionals, with PBE0's charges and bond orders, in the DFT code, 2 runs (16 atoms): 92 to 96 s each on 8 vCPUs (AMD EPYC).", "PBE0-D3(BJ) relaxations and vibrations, in the DFT code, 2 runs (6 to 10 atoms): 15 to 71 s each on 4 vCPUs (AMD EPYC).", "single points in four functionals, with PBE0's charges and bond orders, in the DFT code, 2 runs (6 to 10 atoms): 29 to 38 s each on 4 vCPUs (AMD EPYC).", "CCSD(T) in a triple-zeta basis, and MP2 in a quadruple-zeta one, in the DFT code, 2 runs (16 atoms): 197 to 255 s each on 16 vCPUs (AMD EPYC).", "CCSD(T) in a triple-zeta basis, and MP2 in a quadruple-zeta one, in the DFT code, 2 runs (6 to 10 atoms): 11 to 12 s each on 8 vCPUs (AMD EPYC).", "search for the saddle point, with the learned potential OrbMol-v2 (16 atoms): 195 s on 4 vCPUs (AMD EPYC).", "PBE0-D3(BJ) saddle search and vibrations, in the DFT code (16 atoms): 87 s on 8 vCPUs (AMD EPYC)."]}